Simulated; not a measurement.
{"formula": "TaFe5Pt6", "space_group": "Cmmm", "property": "Bader charges", "method": {"name": "r²SCAN, with Bader's analysis of the density", "program": "our DFT code", "known_error": "In our tests on over 100 crystals, our DFT code's and VASP's mean charges of an element differed by 0.01 e in the median, and by about 0.3 e at most, in perchlorates, where our DFT code's match a calculation with all the electrons."}, "notes": ["Sites are numbered by element in the order of the structure's list, and are given only where an element's atoms differ by 0.05 e or more.", "A Bader charge is not an oxidation state: in a salt it's usually smaller, and in an alloy it also counts how the atoms share the space.", "Our own script averages the atoms' charges, and gives any maximum of the density on a bond between two like atoms of a non-metal or metalloid to those atoms.", "Electrons between the atoms, as in an electride, count as an atom's unless the density has a maximum there.", "The values leave out spin–orbit coupling.", "The remaining notes are on the crystal's structure and ground state.", "r²SCAN puts the magnetic metals Cr, Fe and Co too low in energy beside many of their compounds, so one that has been made can seem unstable, most of all where that element is among its competing phases.", "r²SCAN can give a metal moments that are too large, or that the real one lacks, and can choose the wrong order."], "structure": {"cell": {"a": 3.861, "b": 11.613, "c": 7.625}, "sites": [["Ta", "2a", 0, 0, 0], ["Fe", "2d", 0, 0, 0.5], ["Fe", "4i", 0, 0.3278, 0], ["Fe", "4j", 0, 0.3361, 0.5], ["Pt", "4l", 0, 0.5, 0.2492], ["Pt", "8n", 0, 0.1674, 0.2535]], "relaxed_in": "r²SCAN", "starting_structure": "a calculated one from the Alexandria database"}, "values": {"mean_charges_e": {"Ta": 1.64, "Fe": 0.69, "Pt": -0.85}, "charges_of_unlike_sites_e": {"Fe1": 0.73, "Fe2": 0.61, "Fe3": 0.74, "Pt1": -0.88, "Pt2": -0.83}, "mean_basin_volumes_Å3": {"Ta": 12.1, "Fe": 10.4, "Pt": 17.9}}, "ground_state": {"method": "r²SCAN", "program": "our DFT code", "energy_above_hull_meV_per_atom": 10, "magnetic_order": "ferromagnetic"}, "run_times": {"this_property": ["Our DFT code, r²SCAN single point with Bader charges (12 atoms, 540 k-points, spin-polarised): 58 s on 16 vCPUs (AMD EPYC)."]}}